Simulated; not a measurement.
{"formula": "Mn2RuTe6", "space_group": "P-31m", "property": "magnetic ground state among collinear orders", "method": {"name": "r²SCAN+rVV10", "program": "dft", "known_error": "On metals of V to Ni other than oxides and halides in our tests, it told rightly whether a magnet has a net moment or is an antiferromagnet in 82 of 96, made strong magnets' net moments 14% too large on average, and gave moments to 13 of 22 that have no magnetic order. Its competing phases and elements may have used any of our builds. Put on one zero, their energies agreed within 0.13 meV per atom in nine of ten, but about one magnetic run in fifty ended in another state."}, "notes": ["The moments are spins alone, and a site's is that within a sphere whose radius is about 0.4 of its atom's shortest bond.", "The values with spin–orbit coupling rest on a further run, with no atom moved and the spins started along c. All the others leave it out.", "Plain r²SCAN's moments in the antiferromagnetic metals that we tested were about right where the measured ones are large, but 1 to 2 μB too high where those are about 2 μB or less. Plain r²SCAN also gives moments, small or large, to many metals that have no magnetic order."], "caution": "Some of these results are doubtful; see the notes after them.", "values": {"magnetic_order": "antiferromagnetic", "kind_of_order_is_decided_in_this_method": false, "net_moment_μB_per_formula_unit": 0.0, "site_moments_μB": {"Mn": [3.62, -3.62], "Ru": [0.38, -0.38], "Te": [0.13, -0.13]}, "with_spin_orbit": {"sizes_of_spin_moments_μB": {"Mn": 3.63, "Ru": 0.34}}, "without_it_on_the_same_k_points": {"sizes_of_spin_moments_μB": {"Mn": 3.63, "Ru": 0.41}}, "list_of_orders": [{"order": "parallel spins on Mn with Ru opposed", "energy_meV_per_magnetic_atom": 0}, {"order": "the ground state's order (spins opposed in none of the Mn–Mn pairs at 3.86 Å and all at 5.92 Å)", "energy_meV_per_magnetic_atom": 10.1}, {"order": "spins opposed in 1/3 of the Mn–Mn pairs at 3.86 Å and none at 5.92 Å (no moment on Ru)", "energy_meV_per_magnetic_atom": 13.1}, {"order": "spins opposed in 1/3 of the Mn–Mn pairs at 3.86 Å and all at 5.92 Å (no moment on Ru)", "energy_meV_per_magnetic_atom": 28}, {"order": "spins opposed in all of the Mn–Mn pairs at 3.86 Å and all at 5.92 Å (no moment on Ru)", "energy_meV_per_magnetic_atom": 42}]}, "structure": {"cell": {"a": 6.773, "c": 5.783}, "sites": [["Mn", "2c", "1/3", "2/3", 0], ["Ru", "1a", 0, 0, 0], ["Te", "6k", 0.3274, 0, 0.2529]], "relaxed_in": "r²SCAN+rVV10", "starting_structure": "a calculated one from the Alexandria database"}, "ground_state": {"method": "r²SCAN+rVV10", "program": "dft", "energy_above_hull_meV_per_atom": 102}, "notes_on_the_results": {"notes": ["By their coarse meshes of k-points, the list's energies can be several meV off.", "The magnetic order is undecided, since the lowest states are too close to rank with confidence. One of them has a net moment of 5.3 μB per formula unit, and the values are for another. Spins are parallel out to 3.91 Å, and opposed in all of the Mn–Mn pairs at 5.78 Å and in none at 6.77 Å. The spins form alternating (001) layers, 5.8 Å apart.", "This is the lowest state found from 13 collinear starts. The list's distances and energies, per Mn, are from rougher runs with fewer k-points, on the structure relaxed from parallel spins. With the two compared states relaxed and with the full k-points, this state lies 1.2 meV per Mn below the state whose large Mn spins are parallel. The list leaves out further states, from +34 up.", "This order ends lower than in the list, after a relaxation that strains the crystal by up to 2.3%."]}}